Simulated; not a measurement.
{"formula": "Cu2FeGa", "space_group": "P4/mmm", "property": "electric field gradients and quadrupole couplings", "method": {"name": "r²SCAN", "program": "dft", "known_error": "In our tests on 74 crystals, none a known magnet or with a U, 83 quadrupole couplings lay typically 10% from the measured ones, but small ones can be far off, and in four salts with nearly degenerate d orbitals Fe's Mössbauer splittings were mostly 1.6 to 3 times too large."}, "notes": ["The gradients are for atoms at rest. Vzz is the tensor's principal value of largest size. A coupling is the size of eQVzz/h, for the isotope's tabulated quadrupole moment Q (Stone, IAEA, INDC(NDS)-0833, 2021).", "The gradients are those of the magnetic state, whose order, uneven filling of the orbitals or slight distortion can give a site a gradient or an asymmetry that the structure's symmetry forbids. Where it makes a site's atoms differ, the largest is given. An NQR line leaves out the hyperfine field of that order, which would split it.", "The remaining notes are on the crystal's structure and ground state.", "r²SCAN puts the magnetic metals Cr, Fe and Co too low in energy beside many of their compounds, so one that has been made can seem unstable, most of all where that element is among its competing phases.", "r²SCAN can give a metal moments that are too large, or that the real one lacks, and can choose the wrong order."], "caution": "Some of these results are doubtful; see the notes after them.", "values": {"sites": {"Cu": {"Vzz_1e21_V_per_m2": -3.17, "asymmetry": 0.84, "Vzz_axis": "at right angles to c", "isotope": "63Cu", "quadrupole_coupling_size_MHz": 16.9, "highest_NQR_line_MHz": 9.37}, "Fe": {"Vzz_1e21_V_per_m2": 0.39, "asymmetry": 0.0}, "Ga": {"Vzz_1e21_V_per_m2": 5.06, "asymmetry": 0.0, "isotope": "69Ga", "quadrupole_coupling_size_MHz": 20.9, "highest_NQR_line_MHz": 10.5}}}, "structure": {"cell": {"a": 3.63, "c": 3.699}, "sites": [["Cu", "2e", 0, 0.5, 0.5], ["Fe", "1a", 0, 0, 0], ["Ga", "1c", 0.5, 0.5, 0]], "relaxed_in": "r²SCAN", "starting_structure": "a calculated one from the Alexandria database"}, "ground_state": {"method": "r²SCAN", "program": "dft", "energy_above_hull_meV_per_atom": 89, "magnetic_order": "antiferromagnetic"}, "notes_on_the_results": {"notes": ["By Löwdin's projections, Cu's d orbitals hold 9.72 electrons, and dxy + dx²−y² − (dxz + dyz)/2 − dz² is −0.02, with z along the axis of Vzz. These counts move charge from anions to cations, so they compare only between sites with like neighbours, and to about 0.03 electron. A positive imbalance makes Vzz more positive, but uneven p orbitals, which aren't counted, often outweigh it.", "At Fe and Ga, a coarser mesh of k-points may change the gradient by up to a quarter, or by 0.04 × 10²¹ V/m² where it is small.", "Where the asymmetry is near 1, Vzz's sign and axis say little."]}, "run_times": {"this_property": ["r²SCAN single point with electric field gradients, 2 runs (8 atoms, spin-polarised): 23 s (1,960 k-points) and 32 s (4,046 k-points) on 16 vCPUs (AMD EPYC).", "r²SCAN single point (8 atoms, 968 k-points, spin-polarised): 40 s on 4 vCPUs (AMD EPYC).", "Together these used 17 vCPU-minutes."]}}